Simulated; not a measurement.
{"formula": "Ag5BiSe6", "space_group": "C2/m", "property": "band gap", "method": {"name": "HSE06, without phonons or spin–orbit coupling, but for the values that name the coupling", "program": "dft", "known_error": "In our tests HSE06 closed several narrow gaps, of up to 0.3 eV, and an optical one of 0.75 eV. A zero can also be false where the real crystal has a lower symmetry."}, "notes": ["The calculation keeps the crystal's symmetry, so it could miss a gap that needs orbitals or charges to order, or atoms to pair."], "structure": {"cell": {"a": 7.2, "b": 11.656, "c": 7.088, "beta": 113.4}, "sites": [["Ag", "2a", 0, 0, 0], ["Ag", "4g", 0, 0.3346, 0], ["Ag", "4h", 0, 0.1634, 0.5], ["Bi", "2d", 0, 0.5, 0.5], ["Se", "4i", 0.2829, 0, 0.768], ["Se", "8j", 0.1937, 0.1666, 0.2549]], "relaxed_in": "r²SCAN", "starting_structure": "a calculated one from the Alexandria database"}, "values": {"band_gap_eV": 0.0, "band_gap_with_spin_orbit_eV": 0.0}, "ground_state": {"method": "r²SCAN", "program": "dft", "energy_above_hull_meV_per_atom": 45, "band_gap_eV": 0.0, "band_gap_with_spin_orbit_eV": 0.0, "magnetic_order": "none"}, "notes_on_the_results": {"notes": ["When HSE06 is made self-consistent with spin–orbit coupling, there is still no gap."]}, "run_times": {"this_property": ["HSE06 single point with band energies (12 atoms, 63 k-points, bands at 14 k-points): 34 s on 16 vCPUs (AMD EPYC).", "HSE06 single point (12 atoms, 63 k-points): 29 s on 16 vCPUs (AMD EPYC).", "r²SCAN+SOC single point with band energies (12 atoms, 96 k-points, with a search for the band edges over many further k-points): 50 s on 16 vCPUs (AMD EPYC).", "HSE06+SOC single point with band energies (12 atoms, 63 k-points, bands at 3 k-points): 4.8 min on 32 vCPUs (Intel Xeon).", "Together these used 3.1 vCPU-hours."]}}